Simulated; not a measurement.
{"formula": "LiCr2P3O10", "space_group": "P2_1/m", "property": "Bader charges", "method": {"name": "r²SCAN+U (U = 1 eV on Cr), with Bader's analysis of the density", "program": "our DFT code", "known_error": "In our tests on over 100 crystals, our DFT code's and VASP's mean charges of an element differed by 0.01 e in the median, and by about 0.3 e at most, in perchlorates, where our DFT code's match a calculation with all the electrons."}, "notes": ["Sites are numbered by element in the order of the structure's list, and are given only where an element's atoms differ by 0.05 e or more.", "A Bader charge is not an oxidation state: in a salt it's usually smaller, and in an alloy it also counts how the atoms share the space.", "Our own script averages the atoms' charges, and gives any maximum of the density on a bond between two like atoms of a non-metal or metalloid to those atoms.", "The remaining notes are on the crystal's structure and ground state.", "In our tests on oxides, the gap in r²SCAN with a U missed measured ones by 0.5 eV on average, and was about as often too wide as too narrow.", "r²SCAN+U can choose the wrong magnetic order, or give one to a crystal that really has none."], "structure": {"cell": {"a": 4.687, "b": 8.484, "c": 9.399, "beta": 102.49}, "sites": [["Li", "2a", 0, 0, 0], ["Cr", "4f", 0.0384, 0.0646, 0.3321], ["P", "2e", 0.3266, 0.25, 0.8247], ["P", "2e", 0.4691, 0.25, 0.1345], ["P", "2e", 0.5807, 0.25, 0.5502], ["O", "2e", 0.2762, 0.25, 0.4488], ["O", "2e", 0.5346, 0.25, 0.7151], ["O", "2e", 0.5616, 0.25, 0.9746], ["O", "2e", 0.7733, 0.25, 0.2375], ["O", "4f", 0.1521, 0.1003, 0.8154], ["O", "4f", 0.2529, 0.6014, 0.4659], ["O", "4f", 0.3012, 0.1007, 0.1433]], "relaxed_in": "r²SCAN+U (U = 1 eV on Cr)", "starting_structure": "a calculated one from the Materials Project"}, "values": {"mean_charges_e": {"Li": 0.92, "Cr": 1.57, "P": 3.88, "O": -1.57}, "charges_of_unlike_sites_e": {"O1": -1.54, "O2": -1.62, "O3": -1.6, "O4": -1.54, "O5": -1.56, "O6": -1.55, "O7": -1.59}, "mean_basin_volumes_Å3": {"Li": 3.5, "Cr": 10.9, "P": 2.8, "O": 14.9}}, "ground_state": {"method": "r²SCAN+U", "program": "our DFT code", "energy_above_hull_meV_per_atom": 64, "magnetic_order": "antiferromagnetic"}, "run_times": {"this_property": ["Our DFT code, r²SCAN+U single point with Bader charges (32 atoms, 112 k-points, spin-polarised): 3.6 min on 16 vCPUs (Intel Xeon)."]}}